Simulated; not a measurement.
{"formula": "InOF", "space_group": "Pmmn", "property": "relaxed structure and formation energy", "method": {"name": "r²SCAN+rVV10", "program": "dft", "known_error": "On layered crystals in our tests, it missed measured formation enthalpies by 0.08 eV per atom and volumes by 1.9% on average; but in 131 F-rich crystals, r²SCAN+rVV10, mostly without a U, made every volume smaller than the measured one, by 6% on average. Its competing phases and elements may have used any of our builds. Put on one zero, their energies agreed within 0.13 meV per atom in nine of ten, but about one magnetic run in fifty ended in another state."}, "notes": ["A learned potential took the relaxation's first steps, and DFT finished it. No distortion of lower symmetry was looked for, except any that an order of spins or orbitals brings, so the crystal may be unstable against one.", "The hull is built from a list of measured and predicted phases of these elements, in the same method. Most of those were relaxed by a learned potential and then loosely by DFT, which in a few left the potential's cell as it was.", "The formation energy is relative to fcc In, O₂ molecules and F₂ molecules.", "The gap of an oxide of Zn, Cd, In or tetravalent Sn in r²SCAN+rVV10 is often half the real one."], "values": {"formation_energy_eV_per_atom": -2.287, "energy_above_hull_meV_per_atom": 70, "cohesive_energy_eV_per_atom": 4.41, "band_gap_eV": 2.09, "gap_is_direct": false, "least_direct_gap_eV": 2.27, "density_g_per_cm3": 6.51, "volume_Å3_per_atom": 12.74, "magnetic_order": "none", "dimensions_of_bonding": 2, "is_polar": false, "nearest_neighbours_Å": {"In–O": 2.11, "In–F": 2.14}, "neighbours": {"In": "4 O (2 at 2.11 and 2 at 2.23 Å) and 2 F at 2.14 Å [InO₄F₂ octahedron, angles 78 to 105°]", "O": "4 In (2 at 2.11 and 2 at 2.23 Å)", "F": "2 In at 2.14 Å (105° apart)"}, "shortest_distances_of_other_pairs_Å": {"In–In": 3.35}, "lowest_mixture_of_other_formulas": [{"formula": "In2OF4", "space_group": "C2/c", "share_of_atoms": 0.583, "formation_energy_eV_per_atom": -2.647, "structure_is_from": "our own calculations"}, {"formula": "In2O3", "space_group": "Ia-3", "share_of_atoms": 0.417, "formation_energy_eV_per_atom": -1.909, "structure_is_from": "the Materials Project"}], "energy_above_that_mixture_meV_per_atom": 53}, "measured": ["Measured on InOF (Fddd): density 6.6 g/cm³.", "Measured on InOF (Fddd): volume 12.48 Å³/atom (diffraction)."], "structure": {"origin_choice": 2, "cell": {"a": 3.394, "b": 4.038, "c": 5.577}, "sites": [["In", "2a", 0.25, 0.25, 0.1849], ["O", "2b", 0.25, 0.75, 0.0751], ["F", "2b", 0.25, 0.75, 0.5799]], "relaxed_in": "r²SCAN+rVV10", "before_relaxation": {"source": "a calculated one from the Open Quantum Materials Database", "space_group": "Pmmn", "origin_choice": 2, "cell": {"a": 3.396, "b": 4.052, "c": 5.569}, "sites": [["In", "2a", 0.25, 0.25, 0.1866], ["O", "2b", 0.25, 0.75, 0.0748], ["F", "2b", 0.25, 0.75, 0.5736]]}}, "notes_on_the_results": {"notes": ["Through its 4 O and 2 F, In shares edges with 6 In, and corners with 2 In (In–O–In 146°).", "The strongest bonds, judged by their lengths, form layers, and the shortest contact between those is F–F at 2.78 Å.", "The crystal lies 70 meV per atom above another structure of this formula, one from the Materials Project in space group Fddd. That structure has a formation energy of −2.357 eV per atom and 12.5 Å³ per atom, and is listed with 12 atoms in its primitive cell. On its own mesh of k-points, that structure's gap is 2.2 eV in r²SCAN+rVV10.", "No moments survive from a start with parallel spins.", "The band gap is indirect, from a point near k = (0.36, 0.44, 0.47) to Γ. The least direct gap lies at Γ. Here k is in the reciprocal axes of the conventional cell."]}, "run_times": {"relaxation_and_ground_state": ["The learned potential PET-MAD, first guess at the structure, which DFT may not use (6 atoms): 13 s on 4 vCPUs (AMD EPYC).", "r²SCAN+rVV10 single point (6 atoms, 120 k-points, spin-polarised): 15 s on 4 vCPUs (Intel Xeon).", "r²SCAN+rVV10 relaxation (6 atoms, 120 k-points, 10 steps): 15 s on 4 vCPUs (Intel Xeon).", "r²SCAN+rVV10 relaxation (6 atoms, 480 k-points, 2 steps): 4 s on 16 vCPUs (AMD EPYC).", "r²SCAN+rVV10 single point with band energies, 2 runs (6 atoms, 120 k-points): 8 s (bands at 149 k-points) and 11 s (bands at 24 k-points) on 4 vCPUs (Intel Xeon).", "Together these used 5.2 vCPU-minutes."]}}